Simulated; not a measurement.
{"material": "amorphous Ti₀.₇Ga₀.₃O₁.₈₅ on Ge", "family": "amorphous insulators on silicon, germanium and other cubic channels", "design": {"channel": "Ge", "host": "Ti", "guest": "Ga", "share": 0.3, "nitrogen": 0}, "what": "one cell of amorphous Ti₀.₇Ga₀.₃O₁.₈₅", "formula": "Ga12Ti28O74", "method": "Quenched from the melt with the learned potential PET-MAD, which also gave the vibrations, and relaxed with its cell in r²SCAN (our DFT code). The gap with vibrations is from one snapshot, so its difference from the gap at rest is noisy. A gap is at Γ. It passes over one filled level for every 20 anions, and up to as many empty ones that are spread over fewer than ten atoms. The number of empty levels that are passed over is 2 in r²SCAN, 2 in HSE06, and in dielectric-dependent PBE0 2 at rest and 3 in the snapshot. So those four gaps may not all end on the same level. With 2 empty levels passed over in each, and the same filled ones, the gaps would be 3.35, 4.56, 5.16 and 4.85 eV. Our DFT code is version 0.2.0, and VASP is version 6.6.1, in our patched build r10. PET-MAD gives forces in two ways, as the gradient of its energy and by a quicker direct prediction, which needn't agree with it. This cell was quenched with the gradient, and the glasses in the method's own check against measurements with the direct forces. The optical permittivity is from r²SCAN in VASP.", "check_against_measurements": {"summary": "This method failed its check, against internal photoemission from one group on 12 channels and photoemission from seven groups on silicon. Between channels, a change in the insulator's conduction edge over the channel's valence edge was 0.68 eV off (root mean square), where 0.5 was allowed and predicting no change gives 0.70. A change of insulator was 0.69 eV off for electrons, against 0.64, and 0.87 for holes, against 0.92. Without silica, both were about twice as far off as predicting no change. Against internal photoemission, the conduction edges of insulators other than silica lay 0.5 eV too low on silicon, on average, and 0.5 eV too high on germanium. Barriers for holes were 0.7 eV too high on average, and Al₂O₃'s and HfO₂'s on silicon 0.9 to 2.3 eV too high. Nine of the alloy channels weren't compared, SiGe among them. The channel's gap, which the barrier for electrons subtracts, is unchecked, as are the density, the permittivity and the bonds.", "properties": {}}, "caveats": ["By our own rule, a cell is partly crystallised if its cations' strongest Bragg peak is over half a perfect crystal's. Glassy ones have 0.15 to 0.4 of it, and some lie between.", "The hybrid's gaps of these glasses can miss those of real films by about 2 eV either way. Silica's is 9.9 eV against a measured 8.9 (Afanas'ev and Stesmans, 2000)."], "quench_ps": 14.1, "partly_crystallised": false, "density_g_cm3": 3.903, "optical_permittivity_zz": 4.302, "gap_ev": {"r2scan": 3.353, "hse06": 4.56, "dielectric_dependent_pbe0": 5.16, "dielectric_dependent_pbe0_with_vibrations": 5.018}, "cations": {"Ga": {"anions_around": 4.417, "median_bond_angstrom": 1.867}, "Ti": {"anions_around": 5.571, "median_bond_angstrom": 1.936}}, "largest_force_left_ev_angstrom": 0.019, "structure_from_learned_potential": {"lattice_angstrom": [[11.308, 0.0, 0.0], [0.0, 11.308, 0.0], [0.0, 0.0, 11.308]], "sites_fractional": [["Ga", 0.7461, 0.5087, 0.3625], ["O", 0.4454, 0.0402, 0.4974], ["O", 0.653, 0.4211, 0.2517], ["O", 0.5772, 0.3736, 0.913], ["O", 0.7665, 0.7723, 0.5783], ["O", 0.1971, 0.2827, 0.1703], ["Ga", 0.3665, 0.7877, 0.176], ["Ga", 0.9621, 0.2408, 0.905], ["O", 0.988, 0.1412, 0.7702], ["Ti", 0.8084, 0.7551, 0.7252], ["O", 0.3824, 0.2745, 0.5609], ["O", 0.9309, 0.059, 0.518], ["Ti", 0.6402, 0.4125, 0.0694], ["Ti", 0.2282, 0.8403, 0.6296], ["O", 0.7815, 0.2544, 0.8937], ["O", 0.5771, 0.2921, 0.4404], ["O", 0.1418, 0.2362, 0.9235], ["Ti", 0.2667, 0.8657, 0.9008], ["O", 0.0088, 0.0019, 0.952], ["O", 0.9816, 0.8444, 0.1349], ["Ti", 0.6542, 0.7764, 0.2584], ["Ga", 0.458, 0.0352, 0.1817], ["O", 0.3445, 0.8105, 0.7612], ["O", 0.0424, 0.6011, 0.2044], ["Ga", 0.9089, 0.9268, 0.8598], ["Ti", 0.1878, 0.5821, 0.2773], ["O", 0.5194, 0.5407, 0.4125], ["O", 0.1744, 0.9665, 0.4856], ["O", 0.1588, 0.7054, 0.6168], ["O", 0.5197, 0.6665, 0.6222], ["O", 0.2119, 0.7349, 0.1882], ["O", 0.739, 0.1757, 0.6862], ["O", 0.7743, 0.1722, 0.334], ["O", 0.9739, 0.8044, 0.7676], ["Ti", 0.1485, 0.0807, 0.8071], ["Ti", 0.1874, 0.3905, 0.8466], ["O", 0.5553, 0.7886, 0.4158], ["O", 0.7118, 0.7597, 0.1018], ["O", 0.3257, 0.6362, 0.3602], ["Ti", 0.4404, 0.685, 0.4771], ["Ti", 0.2235, 0.1539, 0.0632], ["O", 0.1453, 0.5582, 0.7846], ["Ti", 0.0014, 0.3796, 0.4498], ["O", 0.7957, 0.809, 0.908], ["O", 0.1446, 0.759, 0.9406], ["O", 0.2568, 0.1386, 0.7143], ["Ti", 0.2277, 0.3001, 0.3196], ["Ga", 0.3901, 0.228, 0.7181], ["O", 0.7366, 0.6552, 0.3027], ["O", 0.452, 0.5951, 0.8535], ["Ga", 0.6382, 0.866, 0.5343], ["Ti", 0.4416, 0.18, 0.4307], ["Ti", 0.1808, 0.5268, 0.621], ["Ti", 0.6489, 0.5454, 0.6514], ["O", 0.7442, 0.8979, 0.319], ["Ti", 0.6468, 0.2545, 0.2973], ["O", 0.0215, 0.5045, 0.5674], ["O", 0.9948, 0.3868, 0.8318], ["Ti", 0.0387, 0.6724, 0.8364], ["Ti", 0.4207, 0.4666, 0.9288], ["Ga", 0.5025, 0.74, 0.7775], ["O", 0.6821, 0.6592, 0.7725], ["Ti", 0.452, 0.4186, 0.5138], ["O", 0.3819, 0.3724, 0.3503], ["O", 0.5394, 0.1757, 0.7573], ["O", 0.758, 0.4258, 0.7324], ["O", 0.1548, 0.9285, 0.7499], ["O", 0.9626, 0.6422, 0.9797], ["O", 0.5572, 0.8237, 0.9078], ["O", 0.7456, 0.5179, 0.0272], ["O", 0.2894, 0.5051, 0.1879], ["O", 0.7993, 0.0026, 0.0909], ["O", 0.8856, 0.4226, 0.3589], ["O", 0.1883, 0.3797, 0.6773], ["O", 0.2471, 0.0291, 0.9303], ["O", 0.6991, 0.0149, 0.5163], ["Ti", 0.4369, 0.5282, 0.2569], ["O", 0.2571, 0.4752, 0.9612], ["O", 0.9049, 0.6064, 0.7427], ["Ti", 0.6559, 0.0325, 0.7389], ["Ti", 0.8063, 0.0255, 0.3953], ["O", 0.0856, 0.2352, 0.4054], ["O", 0.4904, 0.6853, 0.2111], ["O", 0.5287, 0.1405, 0.2852], ["O", 0.1469, 0.4489, 0.3814], ["O", 0.9194, 0.188, 0.0553], ["O", 0.9249, 0.3126, 0.5889], ["O", 0.3468, 0.8193, 0.5138], ["O", 0.5651, 0.924, 0.1374], ["O", 0.5474, 0.4163, 0.6533], ["O", 0.7329, 0.5286, 0.5237], ["O", 0.3381, 0.5281, 0.5613], ["Ga", 0.8003, 0.6673, 0.0023], ["Ti", 0.7615, 0.1456, 0.0268], ["O", 0.4894, 0.474, 0.0929], ["O", 0.963, 0.0239, 0.2978], ["O", 0.3648, 0.9261, 0.2669], ["O", 0.3547, 0.8356, 0.0224], ["Ti", 0.6556, 0.8907, 0.003], ["O", 0.1319, 0.0537, 0.1416], ["Ti", 0.663, 0.2974, 0.7854], ["Ga", 0.8924, 0.1575, 0.6385], ["Ti", 0.9196, 0.4457, 0.7003], ["Ga", 0.3233, 0.9618, 0.4195], ["O", 0.377, 0.135, 0.0892], ["O", 0.6714, 0.0413, 0.9102], ["O", 0.6664, 0.2452, 0.1149], ["O", 0.574, 0.9021, 0.6852], ["Ga", 0.0644, 0.0705, 0.4206], ["O", 0.8033, 0.9533, 0.7367], ["O", 0.2961, 0.1512, 0.3564], ["Ti", 0.07, 0.7214, 0.1009], ["Ti", 0.9735, 0.0081, 0.1269], ["O", 0.3534, 0.3436, 0.8269]]}, "structure_after_r2scan": {"lattice_angstrom": [[11.329, 0.215, -0.202], [0.215, 11.214, 0.043], [-0.202, 0.043, 11.263]], "sites_fractional": [["Ga", 0.7306, 0.5042, 0.3774], ["O", 0.4694, 0.0241, 0.4842], ["O", 0.6298, 0.4278, 0.2565], ["O", 0.5728, 0.3794, 0.9133], ["O", 0.7413, 0.7889, 0.5814], ["O", 0.1964, 0.279, 0.1779], ["Ga", 0.3671, 0.7845, 0.176], ["Ga", 0.9569, 0.2449, 0.9018], ["O", 0.9827, 0.1433, 0.7678], ["Ti", 0.7974, 0.7665, 0.7235], ["O", 0.4, 0.2625, 0.5686], ["O", 0.9335, 0.0602, 0.5177], ["Ti", 0.6372, 0.4172, 0.0654], ["Ti", 0.2286, 0.8393, 0.622], ["O", 0.7812, 0.254, 0.8952], ["O", 0.5913, 0.2813, 0.4441], ["O", 0.1375, 0.2369, 0.9227], ["Ti", 0.2638, 0.8581, 0.8978], ["O", 0.0112, 0.9984, 0.952], ["O", 0.989, 0.8393, 0.1324], ["Ti", 0.6623, 0.7779, 0.2603], ["Ga", 0.4584, 0.0334, 0.1807], ["O", 0.3435, 0.8091, 0.7585], ["O", 0.0538, 0.5916, 0.1997], ["Ga", 0.9071, 0.9274, 0.8619], ["Ti", 0.1975, 0.5766, 0.2811], ["O", 0.5339, 0.5355, 0.4292], ["O", 0.1817, 0.9684, 0.4869], ["O", 0.1629, 0.7048, 0.5981], ["O", 0.515, 0.669, 0.6241], ["O", 0.2173, 0.7282, 0.1874], ["O", 0.7288, 0.1835, 0.6845], ["O", 0.7824, 0.1711, 0.3169], ["O", 0.968, 0.8073, 0.7639], ["Ti", 0.144, 0.0773, 0.8032], ["Ti", 0.1779, 0.3918, 0.8415], ["O", 0.5593, 0.7998, 0.4107], ["O", 0.7159, 0.7553, 0.1031], ["O", 0.3371, 0.6302, 0.3644], ["Ti", 0.4534, 0.6951, 0.4695], ["Ti", 0.2195, 0.1539, 0.0636], ["O", 0.1382, 0.5586, 0.7703], ["Ti", 0.9944, 0.3782, 0.4479], ["O", 0.7945, 0.8121, 0.91], ["O", 0.1435, 0.7525, 0.936], ["O", 0.2546, 0.1336, 0.7155], ["Ti", 0.2299, 0.2966, 0.328], ["Ga", 0.3826, 0.2242, 0.7258], ["O", 0.7361, 0.6493, 0.3124], ["O", 0.4436, 0.5956, 0.8554], ["Ga", 0.6158, 0.9041, 0.5285], ["Ti", 0.4603, 0.1771, 0.4341], ["Ti", 0.173, 0.5226, 0.6082], ["Ti", 0.649, 0.5499, 0.6533], ["O", 0.7593, 0.8906, 0.3153], ["Ti", 0.6486, 0.2537, 0.2943], ["O", 0.0103, 0.5062, 0.5577], ["O", 0.9892, 0.39, 0.8233], ["Ti", 0.0323, 0.6705, 0.8316], ["Ti", 0.409, 0.4676, 0.9305], ["Ga", 0.5003, 0.7336, 0.7838], ["O", 0.6761, 0.6632, 0.7765], ["Ti", 0.4496, 0.4154, 0.5198], ["O", 0.3879, 0.3624, 0.3636], ["O", 0.5366, 0.1828, 0.7706], ["O", 0.7568, 0.4332, 0.7469], ["O", 0.1497, 0.9261, 0.7415], ["O", 0.9628, 0.637, 0.9755], ["O", 0.5563, 0.8314, 0.9041], ["O", 0.746, 0.517, 0.0291], ["O", 0.2986, 0.4927, 0.1974], ["O", 0.8082, 0.0045, 0.0976], ["O", 0.8712, 0.4141, 0.3559], ["O", 0.1818, 0.3748, 0.672], ["O", 0.2408, 0.0208, 0.9303], ["O", 0.7063, 0.0301, 0.4962], ["Ti", 0.4514, 0.5221, 0.2598], ["O", 0.2462, 0.4787, 0.9586], ["O", 0.8973, 0.6138, 0.7343], ["Ti", 0.6504, 0.0455, 0.7542], ["Ti", 0.816, 0.0228, 0.3857], ["O", 0.0888, 0.2353, 0.4074], ["O", 0.4933, 0.6781, 0.2175], ["O", 0.5302, 0.1443, 0.2789], ["O", 0.1506, 0.4484, 0.3909], ["O", 0.9265, 0.1872, 0.0557], ["O", 0.9166, 0.3127, 0.5835], ["O", 0.3527, 0.8222, 0.5116], ["O", 0.5692, 0.9202, 0.1426], ["O", 0.5554, 0.4152, 0.6605], ["O", 0.7528, 0.5258, 0.5408], ["O", 0.3344, 0.5137, 0.5678], ["Ga", 0.802, 0.664, 0.0003], ["Ti", 0.7679, 0.1497, 0.0324], ["O", 0.4834, 0.4766, 0.089], ["O", 0.9734, 0.0198, 0.2976], ["O", 0.3657, 0.9259, 0.2625], ["O", 0.3577, 0.824, 0.0194], ["Ti", 0.6564, 0.8904, 0.0052], ["O", 0.1395, 0.0497, 0.1436], ["Ti", 0.6555, 0.3077, 0.783], ["Ga", 0.8804, 0.1567, 0.6352], ["Ti", 0.9073, 0.4522, 0.6887], ["Ga", 0.3266, 0.9689, 0.4152], ["O", 0.3755, 0.1342, 0.0824], ["O", 0.6711, 0.0444, 0.9232], ["O", 0.6695, 0.2542, 0.1147], ["O", 0.5693, 0.9302, 0.6849], ["Ga", 0.0654, 0.0725, 0.4245], ["O", 0.7993, 0.9618, 0.7391], ["O", 0.3057, 0.1455, 0.3669], ["Ti", 0.0756, 0.7134, 0.0959], ["Ti", 0.9816, 0.0058, 0.1262], ["O", 0.3459, 0.3422, 0.8311]]}, "run_times": ["r²SCAN and HSE06 on the channel's crystal in our DFT code (8 atoms): 44 s on 16 vCPUs (Intel Xeon).", "melt and quench of the insulator on the channel with PET-MAD, 10 runs (238 atoms): 566 to 1,295 s each on 16 vCPUs (AMD EPYC, Intel Xeon).", "r²SCAN relaxation of the stack in our DFT code, 10 runs (238 atoms): 259 to 863 s each on 16 vCPUs (AMD EPYC, Intel Xeon).", "melt, quench and vibrations of the glass with PET-MAD, on its energy's gradient, 6 runs (114 atoms): 4,845 to 5,196 s each on 4 vCPUs (AMD EPYC).", "r²SCAN relaxation of the glass in our DFT code, 6 runs (114 atoms): 196 to 610 s each on 16 vCPUs (AMD EPYC).", "levels of the glass in our DFT code, once with HSE06 and twice with dielectric-dependent PBE0, 6 runs (114 atoms): 370 to 831 s each on 16 vCPUs (AMD EPYC, Intel Xeon)."]}